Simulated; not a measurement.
{"formula": "C14H12F12I2N2", "space_group": "P-1", "property": "electric field gradients and quadrupole couplings", "method": {"name": "r²SCAN+rVV10", "program": "dft", "known_error": "In our tests on 74 crystals, 83 quadrupole couplings of various elements lay typically 10% from the measured ones, and within 25% four times in five, though small ones can be far off."}, "notes": ["The gradients are for atoms at rest. Vzz is the tensor's principal value of largest size. A coupling is the size of eQVzz/h, for the isotope's tabulated quadrupole moment Q (Stone, IAEA, INDC(NDS)-0833, 2021). A site's number counts its element's sites in the structure's order.", "Spin–orbit coupling is left out, which can move the gradients at and beside I. In our tests it moved some heavy elements' by next to nothing, and Bi's in Bi₂Se₃ by over half.", "Our tests had no ²H, and no ¹⁴N in a molecule. Where water or a CH₃, NH₃ or NH₄ group turns, a measured coupling is an average, and can be far smaller.", "The remaining notes are on the crystal's structure and ground state.", "In a crystal of molecules, the gap in r²SCAN+rVV10 was typically 35 to 45% narrower than by G₀W₀ in our tests.", "With spin–orbit coupling a gap in r²SCAN+rVV10 is usually too narrow, so it needn't be nearer the real one than the gap without."], "caution": "Some of these results are doubtful; see the notes after them.", "structure": {"cell": {"a": 5.076, "b": 9.564, "c": 10.33, "alpha": 78.3, "beta": 78.11, "gamma": 83.32}, "sites": [["C", "2i", 0.0034, 0.092, 0.2793], ["C", "2i", 0.0664, 0.9776, 0.9334], ["C", "2i", 0.1404, 0.0479, 0.1452], ["C", "2i", 0.198, 0.1236, 0.3519], ["C", "2i", 0.2526, 0.6151, 0.2856], ["C", "2i", 0.3853, 0.5142, 0.0604], ["C", "2i", 0.4806, 0.5796, 0.1685], ["H", "2i", 0.1172, 0.9924, 0.656], ["H", "2i", 0.1363, 0.8127, 0.737], ["H", "2i", 0.1957, 0.0602, 0.8722], ["H", "2i", 0.1992, 0.8798, 0.9526], ["H", "2i", 0.2676, 0.1315, 0.0859], ["H", "2i", 0.2739, 0.951, 0.165], ["N", "2i", 0.3591, 0.1495, 0.4059], ["I", "2i", 0.4093, 0.7165, 0.4207], ["F", "2i", 0.0617, 0.7054, 0.2322], ["F", "2i", 0.1394, 0.4946, 0.3515], ["F", "2i", 0.1912, 0.6047, 0.0104], ["F", "2i", 0.2807, 0.3893, 0.1221], ["F", "2i", 0.332, 0.5136, 0.7793], ["F", "2i", 0.4064, 0.2975, 0.8939]], "relaxed_in": "r²SCAN+rVV10", "starting_structure": "a measured one from the Crystallography Open Database"}, "values": {"sites": {"C1": {"Vzz_1e21_V_per_m2": 1.98, "asymmetry": 0.26}, "C2": {"Vzz_1e21_V_per_m2": -0.54, "asymmetry": 0.55}, "C3": {"Vzz_1e21_V_per_m2": 1.3, "asymmetry": 0.5}, "C4": {"Vzz_1e21_V_per_m2": -4.05, "asymmetry": 0.02}, "C5": {"Vzz_1e21_V_per_m2": 3.0, "asymmetry": 0.92}, "C6": {"Vzz_1e21_V_per_m2": -3.79, "asymmetry": 0.89}, "C7": {"Vzz_1e21_V_per_m2": -3.83, "asymmetry": 0.9}, "H1": {"Vzz_1e21_V_per_m2": 2.65, "asymmetry": 0.05, "isotope": "2H", "quadrupole_coupling_size_MHz": 0.183, "highest_NQR_line_MHz": 0.14}, "H2": {"Vzz_1e21_V_per_m2": 2.69, "asymmetry": 0.05, "isotope": "2H", "quadrupole_coupling_size_MHz": 0.186, "highest_NQR_line_MHz": 0.142}, "H3": {"Vzz_1e21_V_per_m2": 2.7, "asymmetry": 0.03, "isotope": "2H", "quadrupole_coupling_size_MHz": 0.187, "highest_NQR_line_MHz": 0.141}, "H4": {"Vzz_1e21_V_per_m2": 2.72, "asymmetry": 0.03, "isotope": "2H", "quadrupole_coupling_size_MHz": 0.188, "highest_NQR_line_MHz": 0.143}, "H5": {"Vzz_1e21_V_per_m2": 2.77, "asymmetry": 0.04, "isotope": "2H", "quadrupole_coupling_size_MHz": 0.191, "highest_NQR_line_MHz": 0.145}, "H6": {"Vzz_1e21_V_per_m2": 2.74, "asymmetry": 0.03, "isotope": "2H", "quadrupole_coupling_size_MHz": 0.189, "highest_NQR_line_MHz": 0.143}, "N": {"Vzz_1e21_V_per_m2": -7.27, "asymmetry": 0.04, "isotope": "14N", "quadrupole_coupling_size_MHz": 3.59, "highest_NQR_line_MHz": 2.73}, "I": {"Vzz_1e21_V_per_m2": 129, "asymmetry": 0.01, "Vzz_axis": "towards a neighbouring C", "isotope": "127I", "quadrupole_coupling_size_MHz": 2144, "highest_NQR_line_MHz": 643}, "F1": {"Vzz_1e21_V_per_m2": 28.0, "asymmetry": 0.05}, "F2": {"Vzz_1e21_V_per_m2": 28.2, "asymmetry": 0.04}, "F3": {"Vzz_1e21_V_per_m2": 28.5, "asymmetry": 0.12}, "F4": {"Vzz_1e21_V_per_m2": 28.6, "asymmetry": 0.11}, "F5": {"Vzz_1e21_V_per_m2": 28.5, "asymmetry": 0.09}, "F6": {"Vzz_1e21_V_per_m2": 28.2, "asymmetry": 0.09}}}, "ground_state": {"method": "r²SCAN+rVV10", "program": "dft", "energy_above_hull_meV_per_atom": 325, "magnetic_order": "none"}, "notes_on_the_results": {"notes": ["By Löwdin's projections, I's p orbital along the axis of Vzz holds 1.01 electrons, and the two across it 1.94 each on average. These counts move charge from anions to cations, so they compare only between sites with like neighbours, and to about 0.03 electron. In our tests such counts followed large changes of a gradient, but not always those of about 10%.", "Where the asymmetry is near 1, Vzz's sign and axis say little.", "The remaining notes are on the crystal's structure and ground state.", "Its volume ends 6% smaller than in the measured structure from which it began. The calculation leaves out thermal and zero-point expansion."]}, "run_times": {"this_property": ["r²SCAN+rVV10 single point with electric field gradients (42 atoms, 84 k-points): 48 s on 16 vCPUs (Intel Xeon).", "r²SCAN+rVV10 single point (42 atoms, 84 k-points): 42 s on 16 vCPUs (Intel Xeon).", "Together these used 24 vCPU-minutes."]}}